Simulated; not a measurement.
{"formula": "SrPt2Al", "space_group": "R-3m", "property": "surface energy and work function", "of": {"face": "(1 0 -1 1)", "terminations": ["Sr, with Pt at 0.39 Å beneath it as cut", "Pt, with Sr at 0.29 Å beneath it as cut"]}, "method": {"name": "r²SCAN on a slab", "program": "dft", "known_error": "In our r²SCAN tests, work functions were 0.2 eV too low on average and up to 0.7 (37 faces of 16 crystals), and five elements' mean surface energies within 21% of measurement; compounds' are untested."}, "notes": ["The surface stress is rough: in our test on one face of a metal, it went from 0.8 to 1.9 N/m with the mesh and the thickness.", "The cut breaks 25.4 Sr–Pt (3.21 to 3.45 Å), 10.6 Sr–Al (3.31 to 3.37 Å), 8.5 Pt–Pt (2.87 Å), 6.4 Sr–Sr (3.38 to 3.56 Å) and 4.2 Pt–Al (2.53 Å) bonds per nm², for the two new faces together.", "The slab's two sides differ, so its energy and stress are their means, and any pair of numbers is in the order of the terminations.", "The slab is bare and stoichiometric. A learned potential (PET-OMat) chose its cut and starting positions, from which r²SCAN relaxed it, with its middle held. A reconstruction may have been missed, and no other thickness was tried.", "The values leave out spin–orbit coupling."], "values": {"mean_surface_energy_J_per_m2": 1.22, "work_function_eV": [2.69, 3.36], "mean_tensile_surface_stress_averaged_over_directions_N_per_m": 1.9, "outer_atoms_move_out_from_slab_middle_A": [{"Sr": -0.06}, {"Pt": -0.22}]}, "structure": {"cell": {"a": 5.726, "c": 24.248}, "sites": [["Sr", "3a", 0, 0, 0], ["Sr", "6c", 0, 0, 0.1395], ["Pt", "18h", 0.1661, 0.8339, 0.4127], ["Al", "3b", 0, 0, 0.5], ["Al", "6c", 0, 0, 0.3329]], "relaxed_in": "r²SCAN", "starting_structure": "a guess, made by putting other elements into another crystal's structure, and relaxing or resizing it with learned potentials", "slab": {"atoms": 36, "thickness_A": 14.6, "surface_cell": {"a": 5.73, "b": 8.73, "gamma": 109.1}}}, "ground_state": {"method": "r²SCAN", "program": "dft", "energy_above_hull_meV_per_atom": 6, "magnetic_order": "none"}, "notes_on_the_results": {"notes": ["Another cut of this face gives 1.16 J/m²."]}, "run_times": {"this_property": ["The learned potential PET-OMat, first guess at the structure, which DFT may not use (12 atoms): 7 s on 4 vCPUs (Intel Xeon).", "The learned potential PET-OMat, screening and relaxations of candidate slabs, 3 runs (at most 112 atoms): from 45 s (1 face) to 3.3 min (13 faces) on 16 vCPUs, summing to 5.6 min.", "r²SCAN relaxation in a fixed cell, 5 runs (cell with vacuum): from 32 s (24 atoms, 49 k-points, 4 steps) to 3.5 min (72 atoms, 20 k-points, 6 steps) on 16 vCPUs, summing to 8.4 min.", "r²SCAN single point, 10 runs: from 24 s (12 atoms, 900 k-points) to 4.6 min (48 atoms, 60 k-points, cell with vacuum) on 16 vCPUs, summing to 20 min.", "Together these used 9.1 vCPU-hours.", "These runs were for 5 cuts of its faces together."]}}